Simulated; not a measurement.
{"formula": "Ca3HfNb3N8", "space_group": "R-3m", "property": "orbital make-up of the electronic states", "method": {"name": "r²SCAN, with Löwdin's projections of the states", "program": "our DFT code", "known_error": "In our tests on 61 crystals, our DFT code and VASP agreed within 0.05 eV on a centre and 1 point on a share nine times in ten, but another choice of orbitals often changes a share by 10 to 60% of itself, and typically moves a centre by 0.1 eV, or by 0.3 for an early metal's d and 0.7 for a metal's p."}, "notes": ["Our DFT code projects the states on free atoms' orbitals, made orthogonal by Löwdin's method, and our own script averages over energy, so counts and shares are approximate.", "A shell's centre is the mean energy of the middle 80% of its filled states, over all its element's atoms, and its marks are the means around their 10% and 90% points. Its count includes its share of the bonds, so a formally empty shell has one too.", "What a shell has below the lowest energy that is counted, as in the 2s bands of N, O and F, is left out, so its count can be short.", "Energies are from the Fermi level, and states are counted down to −12 eV. A shell may have gaps between its marks, so its centre is a mean and needn't be a level. Weight in a distant band can pull a mark far out, and the centre too.", "Densities of states are of both spins, and are converged to about 5%, except beside narrow peaks and in dips. Those at the Fermi level are averaged over about 0.1 eV, so beside a steep edge they take in its tail.", "The rest of the states lies in shells that aren't named, such as most elements' outer s, or in no orbital, as between the atoms. Most metals' empty p shells aren't projected on, so their neighbours' counts and shares take in part of that weight.", "The empty d shell of Ca is projected on for the shares, and not for the counts.", "The d shell of Ca is wide enough to take in part of the neighbours' states, so its weight at the Fermi level can be too high.", "These states are calculated without spin–orbit coupling, which would split Hf 5d."], "structure": {"cell": {"a": 6.314, "c": 16.81}, "sites": [["Ca", "9d", 0.5, 0, 0.5], ["Hf", "3a", 0, 0, 0], ["Nb", "9e", 0.5, 0, 0], ["N", "6c", 0, 0, 0.2617], ["N", "18h", 0.164, 0.836, 0.5999]], "relaxed_in": "r²SCAN", "starting_structure": "a calculated one from the Alexandria database"}, "values": {"filled_shells": {"Hf 5d": {"electrons_per_atom": 2.1, "centre_eV": -4.32, "lower_mark_eV": -5.9, "upper_mark_eV": -2.6}, "Nb 4d": {"electrons_per_atom": 2.9, "centre_eV": -4.65, "lower_mark_eV": -6.0, "upper_mark_eV": -2.0}, "N 2p": {"electrons_per_atom": 4.3, "centre_eV": -3.79, "lower_mark_eV": -5.6, "upper_mark_eV": -2.0}}, "states_at_the_fermi_level_per_eV_per_atom": 0.16, "mean_states_per_eV_per_atom_in_ranges_from_the_fermi_level": {"−1.5 to 0 eV": 0.098, "−0.3 to 0 eV": 0.14, "0 to 0.3 eV": 0.21, "0 to 1.5 eV": 0.34}, "shares_at_the_fermi_level_percent": {"Nb 4d": 53, "N 2p": 23, "Ca 3d": 17, "Hf 5d": 2, "the rest": 5}, "states_at_the_fermi_level_per_eV_per_atom_of_its_element": {"Ca 3d": 0.14, "Hf 5d": 0.06, "Nb 4d": 0.43, "N 2p": 0.071}}, "ground_state": {"method": "r²SCAN", "program": "our DFT code", "energy_above_hull_meV_per_atom": 60, "magnetic_order": "none"}, "notes_on_the_results": {"notes": ["Within 1.5 eV of the Fermi level the density of states, per eV and atom and averaged over about 0.1 eV, is highest (0.63) at +1.30 eV. Within 1.5 eV of the Fermi level it is lowest (0.003) at −1.05 eV."]}, "run_times": {"this_property": ["Our DFT code, r²SCAN single point with density of states, 2 runs (15 atoms, 7×7×7 k-mesh, 13×13×13 k-mesh for the density of states): 18 to 33 s each on 16 vCPUs.", "Of these, the runs added for the analysis of the shells (methods run: r²SCAN) used 8.8 vCPU-minutes.", "Of these, the runs added for the analysis of the Fermi level (methods run: r²SCAN) used 4.8 vCPU-minutes.", "A calculation may also rest on runs that weren't added for it."]}}